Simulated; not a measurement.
{"property": "formation energy and charge levels of a defect in a 2D semiconductor or insulator", "host": "monolayer SnS (puckered)", "formula": "SnS", "defect": "Ge on a site of S", "symbol": "Ge_S", "series": ["Atoms on a site of S, in monolayer SnS, with what is put in changing", "Monolayers with Ge on the site of an anion, with the host changing"], "method": "Plane-wave PAW DFT in our DFT code, on a free-standing monolayer that repeats only in its plane, with no symmetry and no vibrations. r²SCAN+rVV10 made 100 rough relaxations in a cell of 48 sites at one k-point, from different sites, remade bonds, random moves and net spins, and from the lowest neutral shapes among 120 relaxations in a learned potential. The search had no starts from the learned potential PET-MAD. In 3,051 other cases its starts gave a neutral form over 0.1 eV (4% of a typical gap) below the other first starts' in 1.0%, and such a form of another defect in 2.4%. That test covered only neutral states. r²SCAN+rVV10 relaxed the lowest few at each charge in the main cell of 100 sites at Γ, and HSE06, which has no dispersion here, relaxed the lowest few of those, and each charge's shape at the next. r²SCAN+rVV10 also tried HSE06's lowest. rev-vdW-DF2 relaxed only r²SCAN+rVV10's lowest, or failing that HSE06's. Each of these three functionals has its own lattice, which is held. Forces were brought under 0.025 eV/Å. The charges from −2 to +2 were tried. The screened hybrid is a single point on HSE06's structure. It is r²SCAN with a share of exact exchange that follows the sheet's calculated screening, from 10% at short range to 100% at long range. Spin–orbit coupling is only in the values that name it, which are single points with any moment along the normal. Each listed charge's lowest state in the main cell was tested by our DFT code's search for lower electronic states. A charged cell is corrected to a lone defect by our own form of the dielectric-slab correction (after Komsa and others, Phys. Rev. X 4, 031044), with r²SCAN+rVV10's static polarisabilities and the far atoms' potentials.", "lab_check_and_known_error": "This kind missed its lab check for levels, sites and ionisation energies, and passed it for the type of doping. The levels were measured by tunnelling in Mo and W dichalcogenides on substrates, while these sheets are free, and are themselves uncertain by 0.1 to 0.35 eV. With spin–orbit shifts added, HSE06's one-electron levels missed 21 measured depths by 0.30 eV on average (14% of the gap, against a mark of 10%), mostly by being shallower, and ordered 87% of clearly different pairs rightly. Its charge transition levels missed 12 by 0.29 eV (15%), the screened hybrid's by 0.27 (14%), and both ordered only 55% rightly. HSE06 had the measured type of doping in 24 of 26 cases, and the site, shape or spin in 10 of 14, some of them measured on thicker crystals, and two hosts' ionisation energies missed by 3% on average. Before doubtful measurements were set aside those were 25 of 29, 10 of 15 and, for three hosts, 6%. No formation energy was checked against a measurement. In r²SCAN+rVV10, and mostly in Mo and W dichalcogenides, a cell about twice as large moved formation energies and levels by 0.02 eV on average (under 1% of the mean energy or gap), though a shallow carrier's can move by 0.2. In that functional VASP repeated 49 formation energies to 0.02 eV on average (0.7% of their mean size), and 99 levels to under 0.01 eV (0.3% of the gap). In 59 cases from across this kind, a search with three times the starts found an HSE06 state that was over 0.1 eV lower (4% of a typical gap) at 10 of 195 charges, by up to 0.85 eV, though at none in a Mo or W dichalcogenide.", "definitions": "A defect counts as named while its guests stay near their sites and no other atom leaves its own by most of a bond. Other defects of the same atoms, such as swaps, weren't searched in full. Charge transition levels are thermodynamic, between the lowest shapes and spins found at each charge, and include the weakly screened energy of charging a sheet in vacuum. Of the band gaps, only the screened hybrid's and G₀W₀'s have that energy too, so a level just beyond another method's edge (a negative depth) can be inside a free sheet's gap. The screened hybrid's depths can be a few tenths of an eV too large, as its gap is mostly wider than G₀W₀'s and lacks spin–orbit coupling. A substrate or a dielectric would narrow the gap, and make donors and acceptors shallower. A carrier spreads over the cell if its mean weight on the outer half of the atoms is over 60% of that on all. A charge that is only such a carrier isn't counted, and a method that doesn't hold a charge has no value for its levels. A defect that is positive at mid-gap acts as a donor, and one that is negative as an acceptor, while a neutral one may still be a deep trap. There two charges are given where a level lies within 0.1 eV, and a neutral defect's spread carrier counts as given up. The screening length is 2π times the in-plane polarisability. One-electron levels are Kohn–Sham eigenvalues above that method's valence band, aligned by the far atoms with no charge correction. They're among the ten bands on either side of the last filled one, less those that spread over the cell. Without spin or spin–orbit coupling each holds two electrons. HSE06's solid reservoirs have r²SCAN+rVV10's cells, which are scaled to its own minimum unless they hold layers, chains or molecules. In a limit that is rich in one of the host's elements, the monolayer sets the other's, and no further compound is considered. A method in which the monolayer is unstable against its elements has no such limits. Heights count from the bent sheet, and nearest atoms are in Å from the defect's middle, with z along the normal. Moments are Hirshfeld's. A small v is a vacancy.", "notes": ["Ge_S(+2) fits the model of its charge poorly, so its correction is less sure.", "Ge_S(0) is counted, in r²SCAN+rVV10 and the runs that start from it, with another shape. There: One Ge lies 0.11 Å inwards from a site of S, with 4 Sn at 2.74 (×2), 2.75 and 2.98 Å. The sheet bends by 0.3 Å across the cell.", "Ge_S(0) ended with another shape in rev-vdW-DF2 than it started with.", "Ge_S(-2) fits the model of its charge poorly, so its correction is less sure.", "The charge +3 wasn't tried, and may be stable too.", "In the screened hybrid the charge +1 is stable over less than 0.15 eV, which is within the method's error."], "host_values": {"lattice_constants_Å": {"HSE06": [3.965, 4.439], "r²SCAN+rVV10": [3.959, 4.353], "rev-vdW-DF2": [4.053, 4.243]}, "bonds_in_HSE06_Å": {"Sn–S": [2.57, 2.66]}, "band_gap_eV": {"HSE06": 2.23, "screened hybrid": 3.08, "r²SCAN+rVV10": 1.87, "rev-vdW-DF2": 1.51, "r²SCAN+rVV10 with spin–orbit coupling": 1.79, "G₀W₀ from r²SCAN, on HSE06's structure": 3.07}, "valence_band_from_the_vacuum_eV": {"HSE06": -5.21, "screened hybrid": -5.67, "r²SCAN+rVV10": -4.95, "rev-vdW-DF2": -4.79, "r²SCAN+rVV10 with spin–orbit coupling": -4.96}, "static_screening_length_in_r²SCAN+rVV10_Å": 79.6, "carriers_trapped_by_the_perfect_sheet": {"about": "In the same cells and methods, the sheet with no defect was searched for a pair of holes or of electrons that traps itself, from joined atoms and broken bonds, and in HSE06 for a single carrier, from a few distortions. A positive depth means that they are lower trapped than in the band, and a negative one that the state is metastable. No barrier to trapping was calculated, and none of this was checked against a measurement.", "states": [{"carriers": "an electron", "structure_in_HSE06": "Of the host's atoms, these have drawn together: S–Sn from 3.37 to 2.67 Å. Of the host's atoms, these have drawn apart: S–Sn from 2.66 to 3.12 Å, S–Sn from 2.66 to 3.15 Å and S–Sn from 2.66 to 3.26 Å. The sheet bends by 0.3 Å across the cell. The largest moment is 0.31 μB, on Sn.", "transition": "(0/-1)", "below_the_conduction_band_eV": {"HSE06": -0.44, "screened hybrid": -0.01}}, {"carriers": "two electrons", "structure_in_HSE06": "Of the host's atoms, these have drawn together: S–Sn from 3.37 to 2.61 Å, S–Sn from 3.37 to 2.69 Å, S–Sn from 3.37 to 2.75 Å and Sn–Sn from 4.16 to 3.01 Å. Of the host's atoms, these have drawn apart: S–Sn from 2.66 to 3.18 Å, S–Sn from 2.66 to 3.24 Å and S–Sn from 2.66 to 3.52 Å. The sheet bends by 0.4 Å across the cell.", "transition": "(0/-2)", "below_the_conduction_band_eV": {"HSE06": -0.16, "screened hybrid": 0.28, "r²SCAN+rVV10": -0.3}}, {"carriers": "a hole", "structure_in_HSE06": "No bond is made or broken. The sheet bends by 0.2 Å across the cell. The largest moment is 0.32 μB, on Sn.", "transition": "(+1/0)", "above_the_valence_band_eV": {"HSE06": -0.15, "screened hybrid": 0.23}}, {"carriers": "two holes", "structure_in_HSE06": "Of the host's atoms, these have drawn together: S–Sn from 3.37 to 2.60 Å (×2). Of the host's atoms, these have drawn apart: S–Sn from 2.66 to 3.47 Å (×2). The sheet bends by 0.5 Å across the cell.", "transition": "(+2/0)", "above_the_valence_band_eV": {"HSE06": -0.08, "screened hybrid": 0.26, "r²SCAN+rVV10": -0.36}}]}, "formation_energy_eV_per_formula_unit": {"HSE06": -0.82, "r²SCAN+rVV10": -0.77, "rev-vdW-DF2": -0.83}}, "formation_energy_when_neutral_eV": {"caution": "Some of these results are doubtful; see the notes after them.", "from diamond-structure Ge and α-S": {"HSE06": 2.74, "r²SCAN+rVV10": 2.85, "rev-vdW-DF2": 2.55}, "on the two limits": "They are lower bounds, since a guest's own compounds with the host's elements may form first, which can raise them by several eV.", "Sn-rich, with Ge from diamond-structure Ge": {"HSE06": 1.93, "r²SCAN+rVV10": 2.08, "rev-vdW-DF2": 1.72}, "S-rich, with Ge from diamond-structure Ge": {"HSE06": 2.74, "r²SCAN+rVV10": 2.85, "rev-vdW-DF2": 2.55}, "notes_on_the_results": {"caution": ["At the charge 0, r²SCAN+rVV10 has another shape or spin than HSE06, and rev-vdW-DF2 starts from that."]}}, "charge_with_the_Fermi_level_at_mid_gap": {"HSE06": "0", "screened hybrid": "0", "r²SCAN+rVV10": "0 or -1", "rev-vdW-DF2": "0"}, "charges_stable_within_the_gap": {"HSE06": [2, 0, -1, -2], "screened hybrid": [2, 1, 0, -1, -2]}, "charge_transition_levels": [{"transition": "(+2/+1)", "from_the_vacuum_eV": {"HSE06": -4.51, "screened hybrid": -4.66, "r²SCAN+rVV10": -4.61, "rev-vdW-DF2": -4.42, "r²SCAN+rVV10 with spin–orbit coupling": -4.63}, "above_the_valence_band_eV": {"HSE06": 0.7, "screened hybrid": 1.01, "r²SCAN+rVV10": 0.35, "rev-vdW-DF2": 0.37, "r²SCAN+rVV10 with spin–orbit coupling": 0.33}, "below_the_conduction_band_eV": {"HSE06": 1.53, "screened hybrid": 2.07, "r²SCAN+rVV10": 1.52, "rev-vdW-DF2": 1.13, "r²SCAN+rVV10 with spin–orbit coupling": 1.45}, "notes_on_the_results": {"caution": ["In HSE06 the charge +1 is never the lowest (negative U)."]}}, {"transition": "(+1/0)", "from_the_vacuum_eV": {"HSE06": -4.54, "screened hybrid": -4.6, "r²SCAN+rVV10": -4.56, "rev-vdW-DF2": -4.5, "r²SCAN+rVV10 with spin–orbit coupling": -4.58}, "above_the_valence_band_eV": {"HSE06": 0.67, "screened hybrid": 1.07, "r²SCAN+rVV10": 0.39, "rev-vdW-DF2": 0.29, "r²SCAN+rVV10 with spin–orbit coupling": 0.38}, "below_the_conduction_band_eV": {"HSE06": 1.57, "screened hybrid": 2.01, "r²SCAN+rVV10": 1.48, "rev-vdW-DF2": 1.21, "r²SCAN+rVV10 with spin–orbit coupling": 1.41}, "notes_on_the_results": {"caution": ["At the charge 0, r²SCAN+rVV10 has another shape or spin than HSE06, and rev-vdW-DF2 starts from that. In HSE06 the charge +1 is never the lowest (negative U)."]}}, {"transition": "(0/-1)", "caution": "Some of these results are doubtful; see the notes after them.", "from_the_vacuum_eV": {"HSE06": -3.82, "screened hybrid": -4.0, "r²SCAN+rVV10": -3.94, "rev-vdW-DF2": -3.77, "r²SCAN+rVV10 with spin–orbit coupling": -3.95}, "above_the_valence_band_eV": {"HSE06": 1.39, "screened hybrid": 1.68, "r²SCAN+rVV10": 1.01, "rev-vdW-DF2": 1.02, "r²SCAN+rVV10 with spin–orbit coupling": 1.01}, "below_the_conduction_band_eV": {"HSE06": 0.84, "screened hybrid": 1.41, "r²SCAN+rVV10": 0.86, "rev-vdW-DF2": 0.48, "r²SCAN+rVV10 with spin–orbit coupling": 0.78}, "notes_on_the_results": {"caution": ["At the charge 0, r²SCAN+rVV10 has another shape or spin than HSE06, and rev-vdW-DF2 starts from that."]}}, {"transition": "(-1/-2)", "from_the_vacuum_eV": {"HSE06": -3.37, "screened hybrid": -3.43, "r²SCAN+rVV10": -3.4, "rev-vdW-DF2": -3.42, "r²SCAN+rVV10 with spin–orbit coupling": -3.42}, "above_the_valence_band_eV": {"HSE06": 1.84, "screened hybrid": 2.24, "r²SCAN+rVV10": 1.56, "rev-vdW-DF2": 1.37, "r²SCAN+rVV10 with spin–orbit coupling": 1.55}, "below_the_conduction_band_eV": {"HSE06": 0.39, "screened hybrid": 0.84, "r²SCAN+rVV10": 0.31, "rev-vdW-DF2": 0.14, "r²SCAN+rVV10 with spin–orbit coupling": 0.24}}, {"transition": "(+2/0)", "caution": "Some of these results are doubtful; see the notes after them.", "from_the_vacuum_eV": {"HSE06": -4.53, "screened hybrid": -4.63, "r²SCAN+rVV10": -4.58, "rev-vdW-DF2": -4.46, "r²SCAN+rVV10 with spin–orbit coupling": -4.6}, "above_the_valence_band_eV": {"HSE06": 0.69, "screened hybrid": 1.04, "r²SCAN+rVV10": 0.37, "rev-vdW-DF2": 0.33, "r²SCAN+rVV10 with spin–orbit coupling": 0.36}, "below_the_conduction_band_eV": {"HSE06": 1.55, "screened hybrid": 2.04, "r²SCAN+rVV10": 1.5, "rev-vdW-DF2": 1.17, "r²SCAN+rVV10 with spin–orbit coupling": 1.43}, "notes_on_the_results": {"caution": ["At the charge 0, r²SCAN+rVV10 has another shape or spin than HSE06, and rev-vdW-DF2 starts from that."]}}], "agreement_of_the_methods": "HSE06, r²SCAN+rVV10 and rev-vdW-DF2 agree on the sign of the formation energy from the elements, and span 0.30 eV, or 11% of the largest. HSE06, screened hybrid, r²SCAN+rVV10 and rev-vdW-DF2 agree on its charge at mid-gap, though a level lies close to there. From the vacuum, the 4 functionals' (+2/+1) levels span 0.24 eV, or 11% of HSE06's gap. From the vacuum, the 4 functionals' (+1/0) levels span 0.10 eV, or 4% of HSE06's gap. From the vacuum, the 4 functionals' (0/-1) levels span 0.23 eV, or 10% of HSE06's gap. From the vacuum, the 4 functionals' (-1/-2) levels span 0.06 eV, or 3% of HSE06's gap. From the vacuum, the 4 functionals' (+2/0) levels span 0.17 eV, or 8% of HSE06's gap.", "states": [{"charge": 2, "method": "HSE06", "net_spin_μB": 0, "structure": "One Sn lies 1.01 Å outwards and 0.83 Å sideways from a site of Sn, with 2 S at 2.61 and 2.63 Å and 1 Ge at 2.75 Å. One Ge lies 0.90 Å inwards and 1.16 Å sideways from a site of Sn, with 2 S at 2.34 and 2.45 Å and 2 Sn at 2.75 and 2.80 Å. A site of S is empty, and around it Sn–Sn is 4.12 Å, against 3.96 Å in the perfect sheet. Those two sites are 2.57 Å apart. Of the host's atoms, these have drawn together: S–Sn from 3.37 to 2.65 Å and S–Sn from 3.37 to 2.69 Å. Of the host's atoms, these have drawn apart: S–Sn from 2.66 to 3.18 Å, S–Sn from 2.66 to 3.28 Å and S–Sn from 2.66 to 3.49 Å.", "Bader_charges_e": ["Sn +0.84", "Ge +0.29"], "one_electron_levels_in_the_gap_eV": {"HSE06": ["0.26: filled, 47% on Sn, 33% on S, 20% on Ge"], "r²SCAN+rVV10 with spin–orbit coupling": ["0.17 (×2): filled"]}, "charge_correction_eV": 2.0, "nearest_atoms": ["Sn -0.01 -1.02 -2.53", "Ge 0.22 0.92 -0.60", "S -1.67 2.25 -0.99", "S 1.87 2.62 -1.20", "S -2.05 -1.81 -1.10", "S 2.00 -2.16 -1.29", "Sn 1.84 2.07 1.37", "Sn -2.27 2.36 1.52", "Sn -1.99 -2.42 1.41", "Sn 1.90 -2.49 1.27", "Sn -0.09 4.44 -1.46", "Sn -0.12 -4.74 -1.55", "S 3.78 0.31 0.91", "Sn -4.05 -0.04 -1.44"], "next_states_found": [{"higher_by_eV": {"HSE06": 0.06}, "net_spin_μB": 0, "structure": "One Sn lies 0.98 Å outwards and 1.10 Å sideways from a site of Sn, with 2 S at 2.59 and 2.69 Å and 1 Ge at 2.70 Å. From it, that site's other neighbours are 1 S at 3.82 Å. One Ge lies 1.05 Å inwards and 0.92 Å sideways from a site of Sn, with 2 S at 2.34 and 2.45 Å and 2 Sn at 2.70 and 2.81 Å. A site of S is empty, and around it Sn–Sn is 4.32 Å, against 3.96 Å in the perfect sheet. Those two sites are 2.57 Å apart. Of the host's atoms, these have drawn together: S–Sn from 3.37 to 2.70 Å. The sheet bends by 0.2 Å across the cell."}, {"higher_by_eV": {"HSE06": 0.23}, "net_spin_μB": 0, "structure": "One Ge lies 0.14 Å inwards and 0.37 Å sideways from a site of S, with 1 S at 2.40 Å and 3 Sn at 2.74, 2.78 and 2.82 Å. Of the host's atoms, these have drawn together: S–Sn from 3.37 to 2.53 Å, S–Sn from 3.37 to 2.78 Å and S–Sn from 3.37 to 2.81 Å. Of the host's atoms, these have drawn apart: S–Sn from 2.66 to 3.74 Å and S–Sn from 2.66 to 3.75 Å. The sheet bends by 0.4 Å across the cell."}]}, {"charge": 1, "method": "HSE06", "net_spin_μB": 1, "structure": "One Ge lies 0.16 Å inwards and 0.33 Å sideways from a site of S, with 1 S at 2.42 Å and 3 Sn at 2.74 and 2.79 (×2) Å. Of the host's atoms, these have drawn together: S–Sn from 3.37 to 2.79 Å. Of the host's atoms, these have drawn apart: S–Sn from 2.66 to 3.69 Å. The sheet bends by 0.3 Å across the cell.", "largest_moments_μB": ["Sn 0.33", "Ge 0.26"], "Bader_charges_e": ["Ge -0.11"], "one_electron_levels_in_the_gap_eV": {"HSE06": ["0.06: up, filled, 45% on Sn, 35% on S, 19% on Ge", "0.39: up, filled, 44% on Sn, 36% on S, 20% on Ge", "0.12: down, filled, 45% on Sn, 35% on S, 20% on Ge", "1.29: down, empty, 48% on Sn, 28% on S, 24% on Ge"], "r²SCAN+rVV10 with spin–orbit coupling": ["0.03: filled", "0.07: filled", "0.29: filled", "0.89: empty"]}, "charge_correction_eV": 0.51, "nearest_atoms": ["Ge 0.00 0.00 0.86", "S 1.27 1.57 -0.47", "Sn -2.28 1.58 1.17", "Sn 2.00 1.47 2.01", "Sn -0.31 -0.87 -1.77", "Sn -2.22 -2.90 1.19", "Sn 1.67 -2.91 1.31", "S 1.76 -2.42 -1.21", "S -2.28 2.16 -1.28", "S 3.83 -0.22 1.24", "S -2.31 -2.53 -1.33", "S -4.19 -0.16 0.92"], "next_states_found": [{"higher_by_eV": {"HSE06": 0.48}, "net_spin_μB": 3, "structure": "One Ge lies 0.28 Å outwards and 0.12 Å sideways from a site of S, with 3 Sn at 2.81 and 2.83 (×2) Å. The sheet bends by 0.2 Å across the cell."}]}, {"charge": 0, "method": "HSE06", "net_spin_μB": 0, "structure": "One Ge lies 0.17 Å inwards and 0.17 Å sideways from a site of S, with 1 S at 2.48 Å and 3 Sn at 2.70, 2.74 and 2.77 Å. Of the host's atoms, these have drawn apart: S–Sn from 2.66 to 3.70 Å. The sheet bends by 0.3 Å across the cell.", "Bader_charges_e": ["Ge -0.30"], "one_electron_levels_in_the_gap_eV": {"HSE06": ["0.25: filled, 49% on Sn, 30% on S, 21% on Ge", "0.54: filled, 48% on Sn, 27% on S, 25% on Ge"], "r²SCAN+rVV10 with spin–orbit coupling": ["0.17 (×2): filled", "0.32 (×2): filled", "1.13 (×2): empty"]}, "nearest_atoms": ["Ge 0.00 0.00 0.90", "S 1.38 1.58 -0.43", "Sn 2.08 1.30 2.04", "Sn -2.17 1.59 1.55", "Sn -0.10 -0.82 -1.71", "Sn 1.82 -2.76 1.25", "Sn -2.05 -2.79 1.14", "S -2.18 2.19 -0.97", "S 1.98 -2.41 -1.28", "S -4.07 -0.24 0.98", "S -2.17 -2.49 -1.37"], "next_states_found": [{"higher_by_eV": {"HSE06": 0.05}, "net_spin_μB": 0, "structure": "One Ge lies 0.14 Å inwards from a site of S, with 3 Sn at 2.75 Å. The sheet bends by 0.3 Å across the cell."}, {"higher_by_eV": {"HSE06": 0.32}, "net_spin_μB": 2, "structure": "One Ge lies 0.13 Å outwards and 0.21 Å sideways from a site of S, with 4 Sn at 2.76 (×3) and 3.08 Å. The sheet bends by 0.1 Å across the cell."}]}, {"charge": -1, "method": "HSE06", "net_spin_μB": 1, "structure": "One Ge lies 0.15 Å sideways from a site of S, with 5 Sn at 2.70, 2.74 (×2) and 3.04 (×2) Å. The sheet bends by 0.2 Å across the cell.", "largest_moments_μB": ["Ge 0.34", "Sn 0.23", "Sn 0.10", "Sn 0.10"], "Bader_charges_e": ["Ge -0.62"], "one_electron_levels_in_the_gap_eV": {"HSE06": ["0.33: up, filled, 49% on Sn, 32% on S, 19% on Ge", "0.36: up, filled, 50% on Sn, 25% on Ge, 25% on S", "0.71: up, filled, 44% on Sn, 28% on Ge, 28% on S", "0.46 (×2): down, filled, 50% on Sn, 26% on S, 23% on Ge", "1.60: down, empty, 49% on Sn, 30% on Ge, 21% on S"], "r²SCAN+rVV10 with spin–orbit coupling": ["0.27 (×2): filled", "0.35 (×2): filled", "0.55: filled", "1.13: empty"]}, "charge_correction_eV": 0.51, "nearest_atoms": ["Ge 0.00 0.00 1.17", "Sn 0.00 -0.47 -1.49", "Sn 2.08 1.70 1.74", "Sn -2.07 1.70 1.74", "Sn -1.86 -2.40 1.34", "Sn 1.86 -2.40 1.34", "S 1.99 2.31 -0.78", "S -1.99 2.31 -0.78", "S -2.04 -2.14 -1.19", "S 2.04 -2.14 -1.19"]}, {"charge": -2, "method": "HSE06", "net_spin_μB": 0, "structure": "One Ge lies 0.17 Å inwards and 0.27 Å sideways from a site of S, with 5 Sn at 2.67, 2.74 (×2) and 2.90 (×2) Å. Of the host's atoms, these have drawn apart: S–Sn from 2.66 to 3.23 Å (×2). The sheet bends by 0.2 Å across the cell.", "Bader_charges_e": ["Ge -0.73"], "one_electron_levels_in_the_gap_eV": {"HSE06": ["0.43: filled, 51% on Sn, 25% on Ge, 24% on S", "0.50: filled, 49% on Sn, 30% on S, 21% on Ge", "0.80: filled, 57% on Sn, 24% on Ge, 20% on S"], "r²SCAN+rVV10 with spin–orbit coupling": ["0.31 (×2): filled", "0.39 (×2): filled", "0.66 (×2): filled"]}, "charge_correction_eV": 2.1, "nearest_atoms": ["Ge 0.00 0.00 1.05", "Sn 2.00 1.75 1.74", "Sn -2.00 1.75 1.74", "Sn 0.00 -0.40 -1.59", "Sn 1.78 -2.21 1.63", "Sn -1.78 -2.21 1.63", "S 2.00 2.40 -0.77", "S -2.00 2.40 -0.77", "S 2.06 -2.06 -0.93", "S -2.06 -2.06 -0.93"]}], "lowest_neutral_shapes_of_the_search": [{"method": "r²SCAN+rVV10, roughly, in the small cell", "above_the_lowest_eV": 0.0, "net_spin_μB": 0, "structure": "One Ge lies 0.18 Å inwards and 0.22 Å sideways from a site of S, with 1 S at 2.49 Å and 3 Sn at 2.71 (×2) and 2.78 Å. Of the host's atoms, these have drawn apart: S–Sn from 2.67 to 3.52 Å. The sheet bends by 0.2 Å across the cell."}, {"method": "r²SCAN+rVV10, roughly, in the small cell", "above_the_lowest_eV": 0.01, "net_spin_μB": 0, "structure": "One Ge lies 0.14 Å inwards from a site of S, with 4 Sn at 2.74 (×2), 2.76 and 3.03 Å. The sheet bends by 0.3 Å across the cell."}, {"method": "r²SCAN+rVV10, roughly, in the small cell", "above_the_lowest_eV": 0.25, "net_spin_μB": 2, "structure": "One Ge lies 0.15 Å outwards and 0.20 Å sideways from a site of S, with 4 Sn at 2.75 (×3) and 3.03 Å."}], "run_times": ["r²SCAN+rVV10 single point in our DFT code (48 atoms): 20 s on 4 vCPUs (AMD EPYC).", "r²SCAN+rVV10 rough relaxations of the search, up to eight in turn, in our DFT code, 22 runs (48 atoms): 58 to 1,207 s each on 4 vCPUs (AMD EPYC 9755).", "relaxations with a learned potential, and not DFT (48 atoms): 3 s on one shared H100.", "r²SCAN+rVV10 single point in our DFT code, 7 runs (100 atoms): 27 to 207 s each on 16 vCPUs (AMD EPYC, AMD EPYC 9755).", "r²SCAN+rVV10 relaxation in our DFT code, 13 runs (100 atoms): 128 to 718 s each on 16 vCPUs (AMD EPYC 9755).", "HSE06 single point in our DFT code (100 atoms): 14 s on one H100.", "HSE06 relaxation in our DFT code, 22 runs (100 atoms): 12 to 38 s each on one H100.", "HSE06 search for a lower electronic state in our DFT code, 7 runs (100 atoms): 30 to 48 s each on one H100.", "r²SCAN+rVV10 search for a lower electronic state in our DFT code, 7 runs (100 atoms): 206 to 347 s each on 16 vCPUs (AMD EPYC 9755).", "screened hybrid single point in our DFT code (100 atoms): 29 s on one H100.", "screened hybrid single point with a search for a lower electronic state in our DFT code, 5 runs (100 atoms): 39 to 83 s each on one H100.", "rev-vdW-DF2 single point in our DFT code (100 atoms): 29 s on 16 vCPUs (AMD EPYC).", "rev-vdW-DF2 relaxation with a search for a lower electronic state in our DFT code, 5 runs (100 atoms): 140 to 450 s each on 16 vCPUs (AMD EPYC 9755).", "r²SCAN+rVV10 spin–orbit single point in our DFT code (100 atoms): 15 s on one H200.", "r²SCAN+rVV10 spin–orbit single point with a search for a lower electronic state in our DFT code, 5 runs (100 atoms): 11 to 31 s each on one H100."]}